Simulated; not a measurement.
{"formula": "Fe2O3", "space_group": "Pna2_1", "property": "magnetic ordering temperature, exchange couplings and magnons", "method": {"name": "r²SCAN linear response, with a classical Monte Carlo", "program": "The DFT code and UppASD 6.0.2"}, "notes": ["These values belong to the calculated collinear order, which may well not be the real one, and another order would have others.", "The spins are turned slightly, with all the electrons free to relax, and the energy is mapped on E = −Σ J e·e over pairs of unit vectors, so a positive J favours parallel spins.", "The response leaves out the U with which the crystal was relaxed.", "The model leaves out anisotropy, which can hold a collinear order against a small gain.", "The Curie–Weiss temperature is much rougher than an ordering temperature, and can have the wrong sign where couplings compete.", "A coupling's neighbours are the number of such pairs that an atom of its first site has, on average.", "With the same couplings, quantum spins S would have mean-field and Curie–Weiss temperatures (S + 1)/S times as large as these classical ones.", "An element's sites are numbered as they come in the structure.", "The remaining notes are on the crystal's structure and ground state.", "A real form can lie above another if it is made at high pressure or temperature. DFT can also misrank two forms, as r²SCAN puts rutile above anatase, and hcp Co above bcc.", "In our tests on oxides, the gap in r²SCAN with a U missed measured ones by 0.5 eV on average, and was about as often too wide as too narrow.", "r²SCAN+U can choose the wrong magnetic order, or give one to a crystal that really has none."], "caution": "Some of these results are doubtful; see the notes after them.", "values": {"curie_temperature_K": null, "mean_field_temperature_K": null, "curie_weiss_temperature_K": -1440, "model_keeps_the_order": false, "magnon_bandwidth_meV": null, "mean_spins_with_what_they_induce_μB": {"Fe1": 4.7, "Fe2": 4.61, "Fe3": 4.74, "Fe4": 4.65}, "chief_couplings": [{"pair": "Fe3–Fe3", "distance_Å": 3.0, "neighbours": 2, "spins": "parallel", "J_meV": -3.3}, {"pair": "Fe2–Fe3", "distance_Å": 3.02, "neighbours": 1, "spins": "parallel", "J_meV": -13.6}, {"pair": "Fe2–Fe3", "distance_Å": 3.11, "neighbours": 1, "spins": "parallel", "J_meV": -5.4}, {"pair": "Fe4–Fe4", "distance_Å": 3.07, "neighbours": 2, "spins": "parallel", "J_meV": -17.6}, {"pair": "Fe1–Fe1", "distance_Å": 3.1, "neighbours": 2, "spins": "parallel", "J_meV": -78.0}, {"pair": "Fe3–Fe4", "distance_Å": 3.15, "neighbours": 1, "spins": "opposed", "J_meV": -0.9}, {"pair": "Fe3–Fe4", "distance_Å": 3.48, "neighbours": 1, "spins": "opposed", "J_meV": -67.0}, {"pair": "Fe1–Fe2", "distance_Å": 3.36, "neighbours": 2, "spins": "opposed", "J_meV": -45.7}, {"pair": "Fe1–Fe2", "distance_Å": 3.4, "neighbours": 1, "spins": "opposed", "J_meV": -59.5}, {"pair": "Fe2–Fe4", "distance_Å": 3.37, "neighbours": 1, "spins": "opposed", "J_meV": -56.6}, {"pair": "Fe2–Fe4", "distance_Å": 3.43, "neighbours": 1, "spins": "opposed", "J_meV": -64.6}, {"pair": "Fe2–Fe4", "distance_Å": 3.48, "neighbours": 1, "spins": "opposed", "J_meV": -58.0}]}, "measured": ["Measured on Fe2O3 (α, R-3c): Curie-Weiss temperature -2940 K (from susceptibility well above the Néel temperature).", "Measured on Fe2O3 (hematite, R-3c): Curie-Weiss temperature -2940 K."], "structure": {"cell": {"a": 5.096, "b": 8.803, "c": 9.523}, "sites": [["Fe", "4a", 0.185, 0.1493, 0], ["Fe", "4a", 0.1841, 0.4665, 0.2045], ["Fe", "4a", 0.1939, 0.8404, 0.1932], ["Fe", "4a", 0.1985, 0.1523, 0.4177], ["O", "4a", 0.0143, 0.0131, 0.5705], ["O", "4a", 0.0232, 0.6734, 0.0741], ["O", "4a", 0.0311, 0.3313, 0.0655], ["O", "4a", 0.1491, 0.8319, 0.8303], ["O", "4a", 0.1499, 0.5024, 0.8011], ["O", "4a", 0.152, 0.1616, 0.8045]], "relaxed_in": "r²SCAN+U (U = 2.5 eV on Fe)", "starting_structure": "a measured one from the Crystallography Open Database"}, "ground_state": {"method": "r²SCAN+U", "program": "dft", "energy_above_hull_meV_per_atom": 34, "magnetic_order": "ferrimagnetic"}, "notes_on_the_results": {"notes": ["In this calculation it is an insulator. The moments on O2 (0.14 μB), O3 (0.23 μB) and O5 (0.11 μB) count as induced, and not as spins. Induced moments are by Hirshfeld's partitioning.", "All of one atom's couplings add up to: Fe1 +106, Fe2 +343, Fe3 +198, Fe4 +253 meV. In such a sum each counts as positive where it favours this order. The model fades them out between 7 and 14 Å, and each sum is of the faded ones, though the chief couplings are given whole. Couplings that aren't listed change these sums markedly. In the model, parallel spins lie 299 meV per spin above this order, with the structure held.", "Cooled in UppASD, the model ends in a spiral or canted state, 2.4 meV per spin below this order. That gain is 2.1% of the cooled state's energy. In that state the Fe1–Fe1 pairs at 3.10 Å that are parallel in this order have a mean cosine of +0.13, and the Fe1–Fe2 pairs at 3.36 Å that are opposed in this order have a mean cosine of −0.79.", "In a classical Monte Carlo (UppASD) the cooled state orders at 554 K, against 957 K in mean field. Since that state isn't the collinear order that was calculated, neither of its temperatures is given as a value.", "The response is on a k-mesh of 54 points, with a smearing of 0.05 eV.", "For Cr, Mn, Fe and Ni, r²SCAN's couplings are usually too strong (judging by Alaei et al., arXiv:2504.15764). Classical spins order too low, which partly hides that in the temperature.", "The remaining notes are on the crystal's structure and ground state.", "The crystal lies 34 meV per atom above another structure of this formula, a measured one (COD 2101167) in space group R-3c.", "A non-collinear magnetic order, of which none was calculated, is likely to be lower."]}, "run_times": {"this_property": ["r²SCAN single point (40 atoms, 54 k-points, spin-polarised, light settings): 21 s on 16 vCPUs (AMD EPYC).", "r²SCAN single point with exchange couplings (40 atoms, 54 k-points, spin-polarised): 9.3 min on 16 vCPUs (Intel Xeon).", "UppASD, classical Heisenberg Monte Carlo temperature scan with the model's ground state (16 spins and 3,432 couplings per cell, supercells of some thousands of spins): 5.7 min on 2 vCPUs (AMD EPYC).", "Together these used 2.8 vCPU-hours."]}}